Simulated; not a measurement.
{"formula": "MgW4O12", "space_group": "P1", "property": "infrared spectrum", "method": {"name": "r²SCAN+U (U = 3 eV on W), from the harmonic vibrations at Γ and the Born charges, with those charges from Berry phases, and with the electronic permittivity in HSE06", "program": "dft", "known_error": "In our tests of r²SCAN on 200 measured infrared and Raman lines of 41 crystals, half of the frequencies were within 1.6% and nine in ten within 7%, soft ones worst, but no intensity was compared with a measurement; none of those tests was on a magnet."}, "notes": ["By symmetry, the optical modes are 48A, seen in both Raman and infrared spectra.", "Only a few kinds of bond are examined in naming a mode's motion, so it may also stretch others.", "The lines are at their harmonic, transverse frequencies. Stability away from Γ wasn't calculated. Intensities are areas, averaged over directions and for a mole of the formula as it's written. A relative one has the largest as 100. Only the main shares of the kinetic energy are given.", "The values leave out spin–orbit coupling.", "The remaining notes are on the crystal's structure and ground state.", "The gap in r²SCAN+U may be too narrow, but a U on Mo or W can also open a gap in a crystal that is really a metal.", "The magnetic orders were compared without spin–orbit coupling, which is strong on W, and can change which is lowest.", "r²SCAN+U can choose the wrong magnetic order, or give one to a crystal that really has none.", "A U can give moments to a compound with one d electron that really has none, as it does the metal SrVO₃, and VO₂, whose ions really pair."], "caution": "Some of these results are doubtful; see the notes after them.", "values": {"infrared_active_lines": 48, "strongest_line_cm-1": 623, "its_intensity_km_per_mol": 5517, "total_intensity_km_per_mol": 33628, "highest_polar_longitudinal_frequency_cm-1": 969, "lines": [{"frequency_cm-1": 62, "symmetry": "A", "relative_intensity": 2, "raman_active": true, "kinetic_energy": "W 85%"}, {"frequency_cm-1": 70, "symmetry": "A", "relative_intensity": 0, "raman_active": true, "kinetic_energy": "W 88%"}, {"frequency_cm-1": 88, "symmetry": "A", "relative_intensity": 0, "raman_active": true, "kinetic_energy": "W 95%"}, {"frequency_cm-1": 132, "symmetry": "A", "relative_intensity": 5, "raman_active": true, "kinetic_energy": "O 80%, W 19%"}, {"frequency_cm-1": 147, "symmetry": "A", "relative_intensity": 11, "raman_active": true, "kinetic_energy": "O 59%, W 36%"}, {"frequency_cm-1": 161, "symmetry": "A", "relative_intensity": 6, "raman_active": true, "kinetic_energy": "O 51%, W 34%, Mg 15%"}, {"frequency_cm-1": 172, "symmetry": "A", "relative_intensity": 9, "raman_active": true, "kinetic_energy": "O 49%, W 44%"}, {"frequency_cm-1": 179, "symmetry": "A", "relative_intensity": 3, "raman_active": true, "kinetic_energy": "W 48%, O 39%"}, {"frequency_cm-1": 193, "symmetry": "A", "relative_intensity": 16, "raman_active": true, "kinetic_energy": "O 56%, W 34%"}, {"frequency_cm-1": 196, "symmetry": "A", "relative_intensity": 14, "raman_active": true, "kinetic_energy": "W 43%, O 37%, Mg 20%"}, {"frequency_cm-1": 212, "symmetry": "A", "relative_intensity": 2, "raman_active": true, "kinetic_energy": "W 51%, O 37%"}, {"frequency_cm-1": 218, "symmetry": "A", "relative_intensity": 14, "raman_active": true, "kinetic_energy": "O 53%, W 36%"}, {"frequency_cm-1": 232, "symmetry": "A", "relative_intensity": 13, "raman_active": true, "kinetic_energy": "W 49%, O 40%"}, {"frequency_cm-1": 240, "symmetry": "A", "relative_intensity": 21, "raman_active": true, "kinetic_energy": "O 73%, W 27%"}, {"frequency_cm-1": 253, "symmetry": "A", "relative_intensity": 18, "raman_active": true, "kinetic_energy": "O 48%, Mg 33%, W 18%"}, {"frequency_cm-1": 266, "symmetry": "A", "relative_intensity": 4, "raman_active": true, "kinetic_energy": "O 53%, Mg 30%, W 17%"}, {"frequency_cm-1": 273, "symmetry": "A", "relative_intensity": 7, "raman_active": true, "kinetic_energy": "O 76%, Mg 16%"}, {"frequency_cm-1": 278, "symmetry": "A", "relative_intensity": 12, "raman_active": true, "kinetic_energy": "O 75%, Mg 18%"}, {"frequency_cm-1": 294, "symmetry": "A", "relative_intensity": 18, "raman_active": true, "kinetic_energy": "O 69%, W 18%"}, {"frequency_cm-1": 302, "symmetry": "A", "relative_intensity": 5, "raman_active": true, "kinetic_energy": "O 72%"}, {"frequency_cm-1": 305, "symmetry": "A", "relative_intensity": 5, "raman_active": true, "kinetic_energy": "O 75%"}, {"frequency_cm-1": 318, "symmetry": "A", "relative_intensity": 4, "raman_active": true, "kinetic_energy": "O 89%"}, {"frequency_cm-1": 327, "symmetry": "A", "relative_intensity": 22, "raman_active": true, "kinetic_energy": "O 79%"}, {"frequency_cm-1": 333, "symmetry": "A", "relative_intensity": 16, "raman_active": true, "kinetic_energy": "O 76%, W 20%"}, {"frequency_cm-1": 353, "symmetry": "A", "relative_intensity": 9, "raman_active": true, "kinetic_energy": "O 88%"}, {"frequency_cm-1": 355, "symmetry": "A", "relative_intensity": 10, "raman_active": true, "kinetic_energy": "O 82%"}, {"frequency_cm-1": 365, "symmetry": "A", "relative_intensity": 12, "raman_active": true, "kinetic_energy": "O 75%, W 22%"}, {"frequency_cm-1": 381, "symmetry": "A", "relative_intensity": 2, "raman_active": true, "kinetic_energy": "O 93%"}, {"frequency_cm-1": 382, "symmetry": "A", "relative_intensity": 2, "raman_active": true, "kinetic_energy": "O 84%"}, {"frequency_cm-1": 405, "symmetry": "A", "relative_intensity": 6, "raman_active": true, "kinetic_energy": "O 73%, W 25%"}, {"frequency_cm-1": 417, "symmetry": "A", "relative_intensity": 3, "raman_active": true, "kinetic_energy": "O 85%"}, {"frequency_cm-1": 443, "symmetry": "A", "relative_intensity": 4, "raman_active": true, "kinetic_energy": "O 91%"}, {"frequency_cm-1": 452, "symmetry": "A", "relative_intensity": 2, "raman_active": true, "kinetic_energy": "O 96%"}, {"frequency_cm-1": 456, "symmetry": "A", "relative_intensity": 1, "raman_active": true, "kinetic_energy": "O 97%"}, {"frequency_cm-1": 469, "symmetry": "A", "relative_intensity": 0, "raman_active": true, "kinetic_energy": "O 99%"}, {"frequency_cm-1": 484, "symmetry": "A", "relative_intensity": 2, "raman_active": true, "kinetic_energy": "O 92%"}, {"frequency_cm-1": 563, "symmetry": "A", "relative_intensity": 15, "raman_active": true, "kinetic_energy": "O 97%", "motion": "stretches W–O"}, {"frequency_cm-1": 582, "symmetry": "A", "relative_intensity": 26, "raman_active": true, "kinetic_energy": "O 98%", "motion": "stretches W–O"}, {"frequency_cm-1": 602, "symmetry": "A", "relative_intensity": 37, "raman_active": true, "kinetic_energy": "O 96%", "motion": "stretches W–O"}, {"frequency_cm-1": 623, "symmetry": "A", "relative_intensity": 100, "raman_active": true, "kinetic_energy": "O 97%", "motion": "stretches W–O"}, {"frequency_cm-1": 645, "symmetry": "A", "relative_intensity": 56, "raman_active": true, "kinetic_energy": "O 98%", "motion": "stretches W–O"}, {"frequency_cm-1": 677, "symmetry": "A", "relative_intensity": 53, "raman_active": true, "kinetic_energy": "O 98%", "motion": "stretches W–O"}, {"frequency_cm-1": 686, "symmetry": "A", "relative_intensity": 18, "raman_active": true, "kinetic_energy": "O 97%", "motion": "stretches W–O"}, {"frequency_cm-1": 733, "symmetry": "A", "relative_intensity": 6, "raman_active": true, "kinetic_energy": "O 97%", "motion": "stretches W–O"}, {"frequency_cm-1": 761, "symmetry": "A", "relative_intensity": 8, "raman_active": true, "kinetic_energy": "O 94%", "motion": "stretches W–O"}, {"frequency_cm-1": 808, "symmetry": "A", "relative_intensity": 3, "raman_active": true, "kinetic_energy": "O 99%", "motion": "stretches W–O"}, {"frequency_cm-1": 867, "symmetry": "A", "relative_intensity": 7, "raman_active": true, "kinetic_energy": "O 100%", "motion": "stretches W–O"}, {"frequency_cm-1": 969, "symmetry": "A", "relative_intensity": 0, "raman_active": true, "kinetic_energy": "O 99%", "motion": "stretches W–O"}]}, "structure": {"cell": {"a": 5.142, "b": 5.41, "c": 7.443, "alpha": 89.39, "beta": 89.9, "gamma": 90.19}, "sites": [["Mg", "1a", 0.004, -0.0034, 0.0026], ["W", "1a", 0.4913, 0.0405, 0.2688], ["W", "1a", 0.493, 0.0793, 0.757], ["W", "1a", 0.9778, 0.5308, 0.2635], ["W", "1a", 0.9873, 0.564, 0.7566], ["O", "1a", 0.0806, 0.5418, 0.5009], ["O", "1a", 0.1682, 0.2583, 0.1956], ["O", "1a", 0.1739, 0.2553, 0.8222], ["O", "1a", 0.2584, 0.7931, 0.2077], ["O", "1a", 0.2538, 0.7898, 0.8106], ["O", "1a", 0.3926, 0.0664, 0.5051], ["O", "1a", 0.6092, 0.0827, 0.0199], ["O", "1a", 0.6774, 0.3627, 0.3038], ["O", "1a", 0.6825, 0.3824, 0.7226], ["O", "1a", 0.7705, 0.8525, 0.3133], ["O", "1a", 0.7673, 0.8719, 0.7204], ["O", "1a", 0.8966, 0.6132, 0.0198]], "relaxed_in": "r²SCAN+U (U = 3 eV on W)", "starting_structure": "a calculated one from the Materials Project"}, "ground_state": {"method": "r²SCAN+U", "program": "dft", "energy_above_hull_meV_per_atom": 79, "magnetic_order": "antiferromagnetic"}, "notes_on_the_results": {"notes": ["Those differ slightly, which adds to the error of any difference between the runs, and can by itself fail a check.", "The field's k-mesh was a little too coarse. So HSE06's response is corrected by half of the change that PBEsol+U shows from that mesh to a converged one, since HSE06's electronic permittivity changed by about that share in our tests. Uncorrected, the mean electronic permittivity is 10.42. In our tests HSE06's electronic permittivity was 5% below the measured one in MnO, and 7 to 25% below PBEsol+U's in four oxides.", "The Born charges, as means over directions and each element's atoms, are 2.52 for Mg, 7.65 for W and −2.76 for O. A line's dipole needn't follow from the mean Born charges, since their principal values run from 2.09 to 3.13 for Mg, from 6.07 to 9.43 for W and from −8.12 to −0.85 for O.", "The remaining notes are on the crystal's structure and ground state.", "In rougher runs, whose k-points may differ, another magnetic order lies only 0.6 meV per magnetic atom above the one that is given, and has a gap in r²SCAN+U that is about 0.3 eV narrower.", "The ground state's band edges weren't searched for again with spin–orbit coupling, so its gap with that may be too wide."]}, "run_times": {"this_property": ["r²SCAN+U finite-difference Γ-point phonons with their ground state (34 atoms, 54 k-points, spin-polarised): 50 min on 16 vCPUs (AMD EPYC).", "r²SCAN+U single point with Berry-phase polarisation, 103 runs (34 atoms, 112 k-points, spin-polarised): 56 s to 2.5 min each on 16 vCPUs, summing to 3.0 h.", "HSE06 single point (34 atoms, 24 k-points, spin-polarised): 26 min on 16 vCPUs (AMD EPYC).", "HSE06 DFPT permittivity and Born charges with their ground state (34 atoms, 24 k-points, spin-polarised): 84 min on 32 vCPUs (AMD EPYC).", "PBEsol+U single point, 2 runs (34 atoms, 30 k-points, spin-polarised): 27 to 39 s each on 4 vCPUs (AMD EPYC 9R45).", "PBEsol+U search for the lowest filling of the orbitals (34 atoms, 8 k-points, spin-polarised, light settings): 97 s on 4 vCPUs (Intel Xeon 6975P-C).", "PBEsol+U single point (34 atoms, 96 k-points, spin-polarised): 59 s on 16 vCPUs (AMD EPYC).", "PBEsol+U single point with band energies, 4 runs (34 atoms, 96 k-points, spin-polarised): from 42 s (bands at 15 k-points) to 83 s (bands at 68 k-points) on 16 vCPUs (AMD EPYC), summing to 3.6 min.", "PBEsol+U DFPT permittivity and Born charges with their ground state (34 atoms, 24 k-points, spin-polarised): 7.5 min on 16 vCPUs (AMD EPYC).", "PBEsol+U DFPT permittivity and Born charges with their ground state (34 atoms, 54 k-points, further k-points of its own for the field's response, spin-polarised): 3.9 min on 16 vCPUs (AMD EPYC).", "Together these used 118 vCPU-hours."]}}